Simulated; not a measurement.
{"formula": "Mn3Co4Ge", "space_group": "I4/mmm", "property": "surface energy and work function", "of": {"face": "(1 0 1)", "terminations": ["Ge, with Co at 0.48 Å beneath it as cut", "Co, with Mn at 0.47 Å, Co at 0.94 Å, Mn at 1.42 Å, Co at 1.89 Å and Mn at 2.37 Å beneath it as cut"]}, "method": {"name": "r²SCAN on a slab", "program": "dft", "known_error": "In our r²SCAN tests on four faces of Fe and Ni, work functions were 0.25 to 1.0 eV too low, and Fe's mean surface energy matched measurement; other magnets' are untested."}, "notes": ["The slab was started in the crystal's magnetic order, and no other was tried at the face.", "The surface stress is rough: in our test on one face of a metal, it went from 0.8 to 1.9 N/m with the mesh and the thickness.", "The moments are sizes, for each element's outermost atoms, however deep those lie. Each is within a sphere whose radius is about 0.4 of its atom's shortest bond, so a change in that bond at the face changes the value by that alone.", "The cut breaks 24.7 Mn–Co (2.45 to 2.47 Å), 20.6 Co–Co (2.84 to 2.86 Å), 16.5 Co–Ge (2.47 Å), 12.4 Mn–Ge (2.84 Å) and 8.2 Mn–Mn (2.84 Å) bonds per nm², for the two new faces together.", "The slab's two sides differ, so its energy and stress are their means, and any pair of numbers is in the order of the terminations.", "The slab is bare and stoichiometric. A learned potential (PET-OMat) chose its cut and starting positions, from which r²SCAN relaxed it, with its middle held. A reconstruction may have been missed, and no other thickness was tried.", "The remaining notes are on the crystal's structure and ground state.", "r²SCAN puts the magnetic metals Cr, Fe and Co too low in energy beside many of their compounds, so one that has been made can seem unstable, most of all where that element is among its competing phases.", "r²SCAN can give a metal moments that are too large, or that the real one lacks, and can choose the wrong order.", "r²SCAN's large moments on Mn made several metals' volumes over 5% too large in our tests."], "structure": {"cell": {"a": 4.016, "c": 11.394}, "sites": [["Mn", "2a", 0, 0, 0], ["Mn", "4e", 0, 0, 0.251], ["Co", "8g", 0, 0.5, 0.1255], ["Ge", "2b", 0, 0, 0.5]], "relaxed_in": "r²SCAN", "starting_structure": "a calculated one from the Alexandria database", "slab": {"atoms": 24, "thickness_A": 11.4, "surface_cell": {"a": 4.02, "b": 6.37, "gamma": 108.4}}}, "values": {"mean_surface_energy_J_per_m2": 2.48, "work_function_eV": [4.82, 4.21], "mean_tensile_surface_stress_averaged_over_directions_N_per_m": -0.4, "outer_atoms_move_out_from_slab_middle_A": [{"Ge": -0.1}, {"Co": -0.11}], "moment_within_spheres_of_topmost_atoms_μB": [{"Co": 1.58, "Mn": 3.59}, {"Co": 2.06, "Mn": 3.68}], "their_moment_within_spheres_in_the_crystal_μB": [{"Co": 1.08, "Mn": 3.09}, {"Co": 1.08, "Mn": 3.09}]}, "ground_state": {"method": "r²SCAN", "program": "dft", "energy_above_hull_meV_per_atom": 37, "magnetic_order": "ferromagnetic"}, "notes_on_the_results": {"notes": ["Another cut of this face gives 2.43 J/m², as the mean of its two sides.", "Another cut of this face gives 2.46 J/m²."]}, "run_times": {"this_property": ["The learned potential PET-OMat, first guess at the structure, which DFT may not use (8 atoms): 9 s on 4 vCPUs (AMD EPYC).", "The learned potential PET-OMat, screening and relaxations of candidate slabs, 3 runs (at most 96 atoms): from 45 s (1 face) to 1.9 min (14 faces) on 16 vCPUs, summing to 3.7 min.", "r²SCAN relaxation in a fixed cell (48 atoms, 49 k-points, spin-polarised, cell with vacuum, 6 steps): 2.9 min on 16 vCPUs (AMD EPYC).", "r²SCAN single point, 2 runs (spin-polarised): 8 s (48 atoms, 100 k-points, cell with vacuum) and 10 s (8 atoms, 3,300 k-points) on one H100 GPU.", "r²SCAN single point (8 atoms, 2,352 k-points, spin-polarised): 3.0 min on 4 vCPUs (Intel Xeon).", "r²SCAN relaxation in a fixed cell, 4 runs (spin-polarised, cell with vacuum): from 40 s (16 atoms, 81 k-points, 7 steps) to 11 min (48 atoms, 30 k-points, 9 steps) on 16 vCPUs (AMD EPYC), summing to 20 min.", "r²SCAN single point, 7 runs (spin-polarised): from 32 s (16 atoms, 196 k-points, cell with vacuum) to 6.2 min (48 atoms, 63 k-points, cell with vacuum) on 16 vCPUs (AMD EPYC), summing to 17 min.", "Together these used 12 vCPU-hours and 18 s of an H100.", "These runs were for 5 cuts of its faces together."]}}